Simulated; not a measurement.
{"formula": "Zr4AsTe5", "space_group": "C2/m", "property": "electric field gradients and quadrupole couplings", "method": {"name": "r²SCAN+rVV10", "program": "dft", "known_error": "In our tests on 74 crystals, 83 quadrupole couplings of various elements lay typically 10% from the measured ones, and within 25% four times in five, though small ones can be far off."}, "notes": ["The gradients are for atoms at rest. Vzz is the tensor's principal value of largest size. A coupling is the size of eQVzz/h, for the isotope's tabulated quadrupole moment Q (Stone, IAEA, INDC(NDS)-0833, 2021). A site's number counts its element's sites in the structure's order.", "Spin–orbit coupling is left out, which can move the gradients at and beside Te. In our tests it moved some heavy elements' by next to nothing, and Bi's in Bi₂Se₃ by over half."], "values": {"sites": {"Zr1": {"Vzz_1e21_V_per_m2": -3.65, "asymmetry": 0.79, "isotope": "91Zr", "quadrupole_coupling_size_MHz": 15.6, "highest_NQR_line_MHz": 4.26}, "Zr2": {"Vzz_1e21_V_per_m2": -2.4, "asymmetry": 0.48, "isotope": "91Zr", "quadrupole_coupling_size_MHz": 10.2, "highest_NQR_line_MHz": 2.94}, "As": {"Vzz_1e21_V_per_m2": -1.63, "asymmetry": 0.68, "Vzz_axis": "towards a neighbouring Zr", "isotope": "75As", "quadrupole_coupling_size_MHz": 12.2, "highest_NQR_line_MHz": 6.56}, "Te1": {"Vzz_1e21_V_per_m2": -19.1, "asymmetry": 0.18}, "Te2": {"Vzz_1e21_V_per_m2": 6.5, "asymmetry": 0.37}, "Te3": {"Vzz_1e21_V_per_m2": -3.3, "asymmetry": 0.32}}}, "structure": {"cell": {"a": 17.532, "b": 3.929, "c": 8.088, "beta": 102.14}, "sites": [["Zr", "4i", 0.1544, 0, 0.0733], ["Zr", "4i", 0.4998, 0, 0.2256], ["As", "2a", 0, 0, 0], ["Te", "2c", 0, 0, 0.5], ["Te", "4i", 0.329, 0, 0.1854], ["Te", "4i", 0.3334, 0, 0.6611]], "relaxed_in": "r²SCAN+rVV10", "starting_structure": "a calculated one from the Alexandria database"}, "ground_state": {"method": "r²SCAN+rVV10", "program": "dft", "energy_above_hull_meV_per_atom": 23, "magnetic_order": "none"}, "notes_on_the_results": {"notes": ["By Löwdin's projections, As's p orbital along the axis of Vzz holds 1.30 electrons, and the two across it 1.30 each on average. These counts move charge from anions to cations, so they compare only between sites with like neighbours, and to about 0.03 electron. In our tests an imbalance of under 0.2 electron followed the gradient poorly.", "At Zr1, Zr2, Te1, Te2 and Te3, a coarser mesh of k-points may change the gradient by up to a quarter, or by 0.04 × 10²¹ V/m² where it is small."]}, "run_times": {"this_property": ["r²SCAN+rVV10 single point with electric field gradients, 2 runs (10 atoms): 21 s (756 k-points) and 57 s (1,536 k-points) on 16 vCPUs (AMD EPYC).", "r²SCAN+rVV10 single point (10 atoms, 405 k-points): 22 s on 16 vCPUs (AMD EPYC).", "Together these used 27 vCPU-minutes."]}}